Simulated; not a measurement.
{"formula": "CsHS2O7", "space_group": "P-1", "property": "large polarons", "method": {"name": "r²SCAN, by Fröhlich's model and Feynman's solution of it, from the band masses, the Born charges and the vibrations at Γ", "program": "dft", "known_error": "In our tests on six simple semiconductors and halides, the electrons' coupling lay within 20% of the value that follows from measurements in five (listed by Devreese, arXiv:cond-mat/0004497) and was half of it in CuCl (whose measured phonon we took from memory), and holes, edges of d or f bands and compounds of Pb, Bi or Po weren't tested."}, "notes": ["Masses are in electron masses, at the polar phonons' energy from each band edge, and α is the Fröhlich coupling. The model leaves out short-range forces, which can trap a carrier whatever its α.", "The remaining notes are on the crystal's structure and ground state.", "The gap in r²SCAN is typically 20 to 30% too narrow, by our tests."], "values": {"electron_frohlich_coupling": 4.51, "electron_polaron_binding_meV": 170, "electron_polaron_mass_m_e": 1.9, "hole_frohlich_coupling": 22.1, "hole_polaron_binding_meV": null, "hole_polaron_mass_m_e": null, "mean_longitudinal_polar_phonon_meV": 35}, "structure": {"cell": {"a": 5.422, "b": 7.992, "c": 8.808, "alpha": 93.66, "beta": 103.41, "gamma": 106.1}, "sites": [["Cs", "2i", 0.202, 0.3117, 0.1364], ["H", "2i", 0.1856, 0.8902, 0.3453], ["S", "2i", 0.1506, 0.3056, 0.6175], ["S", "2i", 0.482, 0.1383, 0.8208], ["O", "2i", 0.1001, 0.8534, 0.4339], ["O", "2i", 0.157, 0.4047, 0.7606], ["O", "2i", 0.1847, 0.3893, 0.4831], ["O", "2i", 0.2399, 0.0318, 0.849], ["O", "2i", 0.3524, 0.9589, 0.2282], ["O", "2i", 0.3731, 0.7085, 0.0641], ["O", "2i", 0.3903, 0.2202, 0.6521]], "relaxed_in": "r²SCAN", "starting_structure": "a calculated one from the Materials Project"}, "ground_state": {"method": "r²SCAN", "program": "dft", "energy_above_hull_meV_per_atom": 0, "magnetic_order": "none"}, "notes_on_the_results": {"notes": ["ε∞ is 2.22 and ε₀ is 5.24, and 1/ε∞ − 1/ε₀, as a mean over directions, is 0.256. The longitudinal polar modes that screen most lie between 9 and 163 meV. One mean stands for them only roughly.", "Electrons, at Γ: the conductivity mass is 0.59, and α uses ⟨√m⟩² = 0.58. Summed over the polar modes, α is 4.51, and with a mean phonon of 35 meV the length √(ħ/2mω) is 13.6 Å. The polaron is bound by 170 meV, and its mass is 1.9.", "Holes, at Γ: the conductivity mass is 11, and α uses ⟨√m⟩² = 14. Summed over the polar modes, α is 22.13, and with a mean phonon of 33 meV the length √(ħ/2mω) is 2.9 Å. The polaron is bound by 1800 meV, and its mass is 91000. With the band's anisotropy, the coupling adds to the polaron's mass, to first order, as α = 34.27 would in a round band. By direction and band, the masses run from about 3.1 to 58 or more, so one mass stands for them only roughly. The polaron's binding and mass count as no value, since so strongly coupled a carrier may well trap itself and hop, which a large polaron's model doesn't describe. Many carriers would lie further from the edge than the band was followed, so the conductivity mass and the polaron's mass are rough.", "Each band within 0.12 eV of an edge is calculated out to 0.4 Å⁻¹ from it, and interpolated smoothly between the calculated directions. The conductivity mass is from the carriers' mean squared speed in those bands, by Boltzmann's weights. Their kT is set to two fifths of the phonons' energy, so that a parabolic band's current would be carried at that energy.", "For the coupling and the range of masses, a band is taken as a parabola in each direction, which understates α and the polaron's mass where it flattens further out. Where it doesn't reach the phonons' energy, the parabola is fitted where it comes nearest to that, and is rough. In the coupling, a split-off band counts by its Boltzmann factor at 300 K, or is left out if it's over 0.04 eV away and flat in some direction. A polaron's mass is the conductivity mass times the factor that Feynman's whole solution gives for the ellipsoid that best fits its band."]}, "run_times": {"this_property": ["r²SCAN DFPT Γ-point phonons, permittivity and Born charges with their ground state (22 atoms, 32 k-points, further k-points of its own for the field's response): 43 s on 16 vCPUs (AMD EPYC).", "r²SCAN single point with band energies (22 atoms, 32 k-points, bands at 189 k-points): 17 s on 16 vCPUs (AMD EPYC).", "Together these used 16 vCPU-minutes."]}}